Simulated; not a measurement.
{"formula": "Tl4Br3Cl", "space_group": "P2/c", "property": "orbital make-up of the electronic states", "method": {"name": "r²SCAN+rVV10, with Löwdin's projections of the states", "program": "our DFT code", "known_error": "In our tests on 61 crystals, our DFT code and VASP agreed within 0.05 eV on a centre and 1 point on a share nine times in ten, but another choice of orbitals often changes a share by 10 to 60% of itself, and typically moves a centre by 0.1 eV, or by 0.3 for an early metal's d and 0.7 for a metal's p."}, "notes": ["Our DFT code projects the states on free atoms' orbitals, made orthogonal by Löwdin's method, and our own script averages over energy, so counts and shares are approximate.", "A shell's centre is the mean energy of the middle 80% of its filled states, over all its element's atoms, and its marks are the means around their 10% and 90% points. Its count includes its share of the bonds, so a formally empty shell has one too.", "Energies are from the valence-band top, and states are counted down to −17 eV. A shell may have gaps between its marks, so its centre is a mean and needn't be a level. Weight in a distant band can pull a mark far out, and the centre too.", "The shares of the highest filled and the lowest empty state are means over any states that are degenerate with them. Those within 0.3 eV can differ, since a flatter band nearby can outweigh that state.", "The rest of the states lies in shells that aren't named, such as most elements' outer s, or in no orbital, as between the atoms.", "These states are calculated without spin–orbit coupling, which would split Br 4p and Tl 6p.", "The remaining notes are on the crystal's structure and ground state.", "Without spin–orbit coupling, the gap in r²SCAN+rVV10 of a halide of Tl or Pb is typically about 10% too narrow.", "With spin–orbit coupling a gap in r²SCAN+rVV10 is usually too narrow, so it needn't be nearer the real one than the gap without."], "caution": "The crystal's structure or ground state is in some doubt; see the notes after the results.", "structure": {"cell": {"a": 8.01, "b": 9.255, "c": 8.015, "beta": 109.46}, "sites": [["Tl", "4g", 0.2538, 0.1333, 0.0065], ["Tl", "4g", 0.2594, 0.3768, 0.4978], ["Br", "2e", 0, 0.1198, 0.25], ["Br", "2e", 0, 0.6218, 0.25], ["Br", "2f", 0.5, 0.8775, 0.25], ["Cl", "2f", 0.5, 0.3815, 0.25]], "relaxed_in": "r²SCAN+rVV10", "starting_structure": "a calculated one from the Alexandria database"}, "values": {"filled_shells": {"Tl 6s": {"electrons_per_atom": 1.9, "centre_eV": -3.88, "lower_mark_eV": -5.2, "upper_mark_eV": -0.7}, "Tl 6p": {"electrons_per_atom": 0.8, "centre_eV": null, "lower_mark_eV": null, "upper_mark_eV": -1.5}, "Br 4p": {"electrons_per_atom": 5.4, "centre_eV": -2.04, "lower_mark_eV": -4.0, "upper_mark_eV": -0.8}, "Cl 3p": {"electrons_per_atom": 5.4, "centre_eV": -2.42, "lower_mark_eV": -4.2, "upper_mark_eV": -1.2}}, "shares_within_0.3_eV_of_the_valence_band_top_percent": {"Br 4p": 50, "Tl 6s": 35, "Cl 3p": 11, "Tl 6p": 3, "the rest": 1}, "shares_within_0.3_eV_of_the_conduction_band_bottom_percent": {"Tl 6p": 82, "Br 4p": 2, "Tl 6s": 1, "Cl 3p": 1, "the rest": 14}, "shares_of_the_highest_filled_state_percent": {"Br 4p": 51, "Tl 6s": 37, "Cl 3p": 12, "the rest": 1}, "shares_of_the_lowest_empty_state_percent": {"Tl 6p": 85, "the rest": 15}}, "ground_state": {"method": "r²SCAN+rVV10", "program": "our DFT code", "energy_above_hull_meV_per_atom": 37, "magnetic_order": "none"}, "notes_on_the_results": {"notes": ["Part of Tl 6p lies far down, among the s bands, which pull its lower mark down to −14.4 eV, and can pull its centre too, which comes out at −4.35 eV, so neither is given as a value.", "The remaining notes are on the crystal's structure and ground state.", "Another structure of this formula, one from the Materials Project in space group P4/mmm, lies 35 meV per atom below the crystal."]}, "run_times": {"this_property": ["Our DFT code, r²SCAN+rVV10 single point with density of states (16 atoms, 48 k-points, 384-point k-mesh for the density of states): 1.9 min on 16 vCPUs (Intel Xeon)."]}}